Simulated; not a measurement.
{"formula": "SrTcPH", "space_group": "P4/nmm", "property": "plasma frequency and Fermi velocity", "method": {"name": "r²SCAN", "program": "The DFT code and BoltzTraP2 26.3.1", "known_error": "In our tests on 28 metals, its plasma frequencies missed the measured ones by 13% in the median and were mostly too high, most of all in the magnets Fe and FeSn, at 1.7 and 2.6 times the measured."}, "notes": ["BoltzTraP2 interpolated the bands from 360 irreducible k-points. The sums over the Fermi surface are at 300 K, without spin–orbit coupling. The plasma frequency is Drude's, unscreened. All electrons are taken to have one mean free path λ, which isn't calculated. Correlations that make electrons heavier are left out."], "values": {"plasma_frequency_eV": 3.6, "rms_fermi_velocity_1e5_m_per_s": 4.61, "resistivity_times_mean_free_path_1e-16_ohm_m2": 18.2, "lowest_plasma_frequency_eV": 0.88, "highest_plasma_frequency_eV": 4.37, "resistivity_times_mean_free_path_along_best_axis_1e-16_ohm_m2": 12.5, "resistivity_times_mean_free_path_along_worst_axis_1e-16_ohm_m2": 213}, "structure": {"origin_choice": 2, "cell": {"a": 3.955, "c": 8.889}, "sites": [["Sr", "2c", 0.25, 0.25, 0.3416], ["Tc", "2a", 0.75, 0.25, 0], ["P", "2c", 0.25, 0.25, 0.849], ["H", "2b", 0.75, 0.25, 0.5]], "relaxed_in": "r²SCAN", "starting_structure": "a calculated one from the Alexandria database"}, "ground_state": {"method": "r²SCAN", "program": "dft", "energy_above_hull_meV_per_atom": 0, "magnetic_order": "none"}, "notes_on_the_results": {"notes": ["The plasma frequency is 4.37 eV in the ab plane and 0.88 along c, with a root mean square of 3.60. On their own k-mesh, these sums have 0.41 states per eV and atom at the Fermi level.", "The resistivity times λ is 12.5 × 10⁻¹⁶ Ω m² in the ab plane and 213 along c, with a harmonic mean of 18.2."]}, "run_times": {"this_property": ["r²SCAN single point with band energies, 2 runs (8 atoms, 294 k-points): 6 s (bands at 72 k-points) and 7 s (bands at 147 k-points) on 4 vCPUs (AMD EPYC).", "r²SCAN single point with band energies, 3 runs (8 atoms, 294 k-points): from 7 s (bands at 360 k-points) to 10 s (bands at 320 k-points) on 16 vCPUs (Intel Xeon), summing to 26 s.", "BoltzTraP2, band interpolation and Boltzmann transport, 3 runs (8 atoms, 6 bands): from 3 s (72 irreducible k-points) to 5 s (360 irreducible k-points) on 4 vCPUs (AMD EPYC), summing to 11 s.", "Together these used 8.5 vCPU-minutes."]}}